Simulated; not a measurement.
{"material": "amorphous HfMgO₃ on 4H-SiC", "family": "amorphous insulators on GaN and silicon carbide", "design": {"channel": "4H-SiC", "host": "Hf", "guest": "Mg", "share": 0.5, "nitrogen": 0}, "what": "one cell of amorphous HfMgO₃", "formula": "Hf22Mg22O66", "method": "Quenched from the melt with the learned potential PET-MAD, which also gave the vibrations, and relaxed with its cell in r²SCAN (our DFT code). The gap with vibrations is from one snapshot, so its difference from the gap at rest is noisy. A gap is at Γ. It passes over one filled level for every 20 anions, and up to as many empty ones that are spread over fewer than ten atoms. The optical permittivity is from r²SCAN in VASP.", "check_against_measurements": {"summary": "Barriers for holes were compared with 18 photoemission values from three groups, mostly of simple oxides on GaN. A change of insulator within one group's values was 0.63 eV off, against 1.03 eV for predicting no change, but among the metal oxides alone it was hardly better than predicting no change. Barriers for electrons failed the same check (1.6 eV off, no better than no change), and oxynitrides, the interface's own dipole and the other properties are unchecked.", "properties": {"barrier for holes": {"bar": "missed, with an error in a change of 0.63 eV, where 0.5 was allowed and predicting no change gives 1.03", "least_change_taken_as_resolved": "0.65 eV"}}, "failed": {"barrier for electrons": "an error in a change of 1.63 eV, against a bar of 0.50 and 1.60 for predicting no change"}}, "known_limit": "Against 12 measured cases on GaN and SiC, ten of this method's conduction edges were within about 0.8 eV, as often high as low. MgO's was about 3 eV too low, and that of an oxide of Al and Ti 1.5 eV too high. So a change in the barrier for electrons between insulators was no better than predicting none.", "caveats": ["By our own rule, a cell is partly crystallised if its cations' strongest Bragg peak is over half a perfect crystal's. Glassy ones have 0.15 to 0.4 of it, and some lie between.", "The hybrid's gaps of these glasses can miss those of real films by about 2 eV either way. Silica's is 9.9 eV against a measured 8.9 (Afanas'ev and Stesmans, 2000), and MgO's barriers on GaN are 2.3 eV for holes and 0.1 for electrons, against a measured 1.2 and 2.8 (Supardan and colleagues, 2019)."], "quench_ps": 13.8, "partly_crystallised": false, "density_g_cm3": 6.991, "optical_permittivity_zz": 3.63, "gap_ev": {"r2scan": 4.486, "hse06": 5.504, "dielectric_dependent_pbe0": 6.486, "dielectric_dependent_pbe0_with_vibrations": 6.155}, "cations": {"Hf": {"anions_around": 6.227, "median_bond_angstrom": 2.112}, "Mg": {"anions_around": 4.909, "median_bond_angstrom": 2.039}}, "largest_force_left_ev_angstrom": 0.063, "structure_from_learned_potential": {"lattice_angstrom": [[10.96, 0.0, 0.0], [0.0, 10.96, 0.0], [0.0, 0.0, 10.96]], "sites_fractional": [["O", 0.1832, 0.2519, 0.9611], ["O", 0.4103, 0.8521, 0.7297], ["O", 0.9454, 0.9792, 0.7573], ["Mg", 0.6522, 0.7961, 0.2455], ["O", 0.5728, 0.0015, 0.8356], ["Hf", 0.8858, 0.9288, 0.0986], ["O", 0.6935, 0.9495, 0.1497], ["O", 0.0992, 0.5252, 0.0212], ["O", 0.9306, 0.5877, 0.5912], ["Mg", 0.7013, 0.4367, 0.8942], ["O", 0.528, 0.1778, 0.3816], ["Hf", 0.6882, 0.7552, 0.5043], ["O", 0.4458, 0.4319, 0.9851], ["O", 0.4891, 0.1189, 0.6163], ["Hf", 0.4981, 0.6085, 0.0593], ["O", 0.9209, 0.2641, 0.9904], ["Hf", 0.3869, 0.0356, 0.7585], ["Mg", 0.5896, 0.1942, 0.7873], ["Hf", 0.25, 0.2372, 0.2854], ["Hf", 0.7741, 0.1774, 0.0399], ["Hf", 0.2976, 0.7649, 0.6209], ["O", 0.3177, 0.3537, 0.6562], ["O", 0.2988, 0.198, 0.4559], ["Hf", 0.8795, 0.169, 0.594], ["O", 0.0436, 0.9787, 0.0097], ["O", 0.558, 0.3516, 0.6852], ["O", 0.7706, 0.8614, 0.3768], ["O", 0.387, 0.4378, 0.4202], ["O", 0.9868, 0.9144, 0.2529], ["O", 0.8912, 0.1052, 0.1695], ["O", 0.3147, 0.5862, 0.0996], ["Hf", 0.017, 0.3948, 0.3329], ["O", 0.2814, 0.9857, 0.9156], ["O", 0.0778, 0.2253, 0.3609], ["O", 0.459, 0.7677, 0.9588], ["O", 0.5788, 0.4796, 0.1882], ["Mg", 0.1515, 0.6345, 0.1656], ["Mg", 0.9507, 0.4342, 0.9558], ["Mg", 0.7993, 0.6779, 0.9908], ["O", 0.171, 0.7699, 0.9104], ["Mg", 0.9884, 0.8916, 0.5947], ["O", 0.7092, 0.6327, 0.3451], ["O", 0.0432, 0.2432, 0.6547], ["O", 0.8296, 0.8097, 0.6362], ["O", 0.2637, 0.4623, 0.8579], ["Mg", 0.1411, 0.9471, 0.1919], ["O", 0.7788, 0.0072, 0.9483], ["Hf", 0.5923, 0.902, 0.9956], ["Mg", 0.5303, 0.719, 0.7818], ["O", 0.6569, 0.2154, 0.1789], ["O", 0.0317, 0.5946, 0.3036], ["O", 0.2091, 0.0946, 0.7192], ["O", 0.576, 0.5645, 0.8698], ["Mg", 0.7038, 0.43, 0.6015], ["Hf", 0.5917, 0.0341, 0.4828], ["O", 0.6718, 0.6149, 0.6222], ["Mg", 0.5586, 0.067, 0.2196], ["Hf", 0.7566, 0.9448, 0.7594], ["Hf", 0.1165, 0.9408, 0.8362], ["O", 0.8056, 0.4567, 0.7547], ["O", 0.6496, 0.2744, 0.9397], ["O", 0.1706, 0.6169, 0.66], ["Mg", 0.3343, 0.13, 0.019], ["Mg", 0.7617, 0.5175, 0.1992], ["O", 0.2631, 0.6677, 0.4492], ["Mg", 0.2764, 0.4963, 0.5508], ["O", 0.3706, 0.2742, 0.1422], ["O", 0.9442, 0.6549, 0.8643], ["O", 0.7106, 0.7812, 0.8467], ["Mg", 0.1447, 0.1396, 0.5333], ["Hf", 0.1842, 0.2884, 0.7775], ["O", 0.0519, 0.4251, 0.7988], ["O", 0.8474, 0.3834, 0.2776], ["Hf", 0.122, 0.6024, 0.8464], ["O", 0.9857, 0.0472, 0.5073], ["O", 0.7415, 0.1252, 0.7025], ["O", 0.4798, 0.6893, 0.2378], ["Hf", 0.076, 0.6357, 0.4865], ["Hf", 0.3745, 0.8015, 0.3495], ["Mg", 0.9179, 0.7559, 0.3055], ["Hf", 0.8248, 0.6413, 0.7253], ["Hf", 0.4395, 0.4551, 0.7895], ["Hf", 0.5335, 0.5451, 0.3605], ["O", 0.8472, 0.3335, 0.5321], ["O", 0.4658, 0.0046, 0.0789], ["O", 0.6286, 0.9022, 0.6054], ["Mg", 0.9712, 0.4165, 0.6389], ["Hf", 0.4557, 0.2894, 0.5171], ["O", 0.7561, 0.1158, 0.4441], ["O", 0.0995, 0.4445, 0.4911], ["Mg", 0.54, 0.3237, 0.0951], ["O", 0.5237, 0.9285, 0.3422], ["O", 0.4074, 0.196, 0.8502], ["O", 0.2016, 0.1066, 0.1692], ["O", 0.1647, 0.3886, 0.2131], ["Hf", 0.2649, 0.4152, 0.0445], ["Mg", 0.7146, 0.276, 0.3488], ["O", 0.5064, 0.7066, 0.4646], ["O", 0.32, 0.8966, 0.4928], ["O", 0.613, 0.3967, 0.4475], ["Mg", 0.0514, 0.1626, 0.0633], ["O", 0.007, 0.7909, 0.4551], ["O", 0.2518, 0.8129, 0.1982], ["Mg", 0.8868, 0.0199, 0.3547], ["Mg", 0.3067, 0.8326, 0.0151], ["O", 0.4053, 0.6047, 0.6912], ["O", 0.6478, 0.7246, 0.0786], ["O", 0.7992, 0.5041, 0.0251], ["O", 0.1447, 0.8521, 0.677], ["O", 0.8845, 0.7491, 0.126]]}, "structure_after_r2scan": {"lattice_angstrom": [[10.931, 0.031, 0.321], [0.031, 11.025, -0.219], [0.321, -0.219, 10.888]], "sites_fractional": [["O", 0.181, 0.2532, 0.9628], ["O", 0.4122, 0.8429, 0.7313], ["O", 0.9498, 0.9677, 0.7628], ["Mg", 0.6416, 0.7961, 0.2505], ["O", 0.5776, 0.0003, 0.839], ["Hf", 0.8758, 0.9376, 0.1052], ["O", 0.6853, 0.9454, 0.1524], ["O", 0.0969, 0.5333, 0.0264], ["O", 0.9377, 0.5952, 0.5923], ["Mg", 0.7088, 0.4395, 0.8918], ["O", 0.5511, 0.1696, 0.3826], ["Hf", 0.6726, 0.7511, 0.5147], ["O", 0.4413, 0.4281, 0.9876], ["O", 0.4976, 0.1141, 0.6102], ["Hf", 0.4936, 0.6057, 0.0641], ["O", 0.9253, 0.264, 0.9789], ["Hf", 0.4031, 0.0299, 0.7587], ["Mg", 0.5965, 0.1958, 0.7784], ["Hf", 0.2315, 0.24, 0.2867], ["Hf", 0.7734, 0.1828, 0.0262], ["Hf", 0.3142, 0.7496, 0.6153], ["O", 0.3194, 0.3401, 0.6587], ["O", 0.2992, 0.1868, 0.4429], ["Hf", 0.8992, 0.176, 0.5852], ["O", 0.0392, 0.9774, 0.0082], ["O", 0.5621, 0.3459, 0.6778], ["O", 0.7434, 0.8679, 0.387], ["O", 0.3824, 0.4278, 0.4248], ["O", 0.9796, 0.9328, 0.2543], ["O", 0.8841, 0.1183, 0.1624], ["O", 0.3104, 0.5836, 0.1129], ["Hf", 0.9921, 0.3984, 0.347], ["O", 0.2825, 0.9861, 0.9144], ["O", 0.0484, 0.2249, 0.3455], ["O", 0.4621, 0.7615, 0.9625], ["O", 0.5693, 0.4799, 0.1905], ["Mg", 0.1434, 0.6372, 0.1721], ["Mg", 0.9575, 0.4337, 0.9685], ["Mg", 0.8077, 0.6787, 0.0009], ["O", 0.1763, 0.77, 0.9102], ["Mg", 0.9922, 0.8909, 0.5936], ["O", 0.6943, 0.6335, 0.3537], ["O", 0.0377, 0.2469, 0.672], ["O", 0.8269, 0.809, 0.6312], ["O", 0.2627, 0.4581, 0.8618], ["Mg", 0.1326, 0.9476, 0.1688], ["O", 0.7775, 0.0087, 0.9506], ["Hf", 0.5936, 0.896, 0.9969], ["Mg", 0.5312, 0.7072, 0.7853], ["O", 0.6464, 0.2145, 0.1662], ["O", 0.0218, 0.5895, 0.31], ["O", 0.2181, 0.0868, 0.721], ["O", 0.5761, 0.5579, 0.8746], ["Mg", 0.7061, 0.4343, 0.5933], ["Hf", 0.6236, 0.0228, 0.4676], ["O", 0.6654, 0.62, 0.6364], ["Mg", 0.5471, 0.0684, 0.2181], ["Hf", 0.7602, 0.9477, 0.758], ["Hf", 0.1218, 0.9359, 0.8316], ["O", 0.8057, 0.4635, 0.7434], ["O", 0.655, 0.2791, 0.9306], ["O", 0.1813, 0.6119, 0.6576], ["Mg", 0.3323, 0.1296, 0.0193], ["Mg", 0.7518, 0.5196, 0.2025], ["O", 0.2657, 0.6745, 0.4341], ["Mg", 0.2624, 0.4718, 0.5588], ["O", 0.3622, 0.2742, 0.1464], ["O", 0.945, 0.6613, 0.8633], ["O", 0.7108, 0.785, 0.8501], ["Mg", 0.2015, 0.059, 0.537], ["Hf", 0.1795, 0.2835, 0.7789], ["O", 0.0525, 0.4323, 0.8031], ["O", 0.8352, 0.3852, 0.2685], ["Hf", 0.1247, 0.6031, 0.8478], ["O", 0.0133, 0.0473, 0.5101], ["O", 0.7585, 0.1249, 0.6973], ["O", 0.4736, 0.6903, 0.2495], ["Hf", 0.0827, 0.6392, 0.4807], ["Hf", 0.361, 0.8151, 0.3417], ["Mg", 0.9085, 0.7822, 0.3172], ["Hf", 0.8245, 0.6492, 0.7285], ["Hf", 0.4416, 0.4481, 0.7926], ["Hf", 0.5169, 0.545, 0.3671], ["O", 0.869, 0.3438, 0.5175], ["O", 0.4581, 0.9993, 0.0796], ["O", 0.6285, 0.9112, 0.6087], ["Mg", 0.9734, 0.4242, 0.6453], ["Hf", 0.4603, 0.2786, 0.5139], ["O", 0.781, 0.1239, 0.4342], ["O", 0.1028, 0.4444, 0.4895], ["Mg", 0.5326, 0.3227, 0.0912], ["O", 0.5141, 0.9303, 0.3405], ["O", 0.4169, 0.1904, 0.8533], ["O", 0.193, 0.1076, 0.1662], ["O", 0.1498, 0.3888, 0.2162], ["Hf", 0.258, 0.4152, 0.0504], ["Mg", 0.7083, 0.2708, 0.3341], ["O", 0.4891, 0.7137, 0.4863], ["O", 0.3057, 0.9064, 0.4982], ["O", 0.6098, 0.4003, 0.444], ["Mg", 0.0474, 0.1663, 0.0614], ["O", 0.0155, 0.7933, 0.448], ["O", 0.2475, 0.8214, 0.1945], ["Mg", 0.9394, 0.0834, 0.3373], ["Mg", 0.3108, 0.8389, 0.0077], ["O", 0.4089, 0.5945, 0.6997], ["O", 0.6452, 0.7192, 0.0826], ["O", 0.7999, 0.506, 0.026], ["O", 0.149, 0.8415, 0.6709], ["O", 0.881, 0.7594, 0.1377]]}, "run_times": ["r²SCAN and HSE06 on the channel's crystal in our DFT code (8 atoms): 8 s on 16 vCPUs (Intel Xeon).", "melt, quench and vibrations of the glass with PET-MAD, 6 runs (110 atoms): 1,648 to 2,528 s each on 4 vCPUs (AMD EPYC).", "r²SCAN relaxation of the glass in our DFT code, 6 runs (110 atoms): 123 to 495 s each on 16 vCPUs (AMD EPYC, Intel Xeon).", "levels of the glass in our DFT code, once with HSE06 and twice with dielectric-dependent PBE0, 6 runs (110 atoms): 381 to 506 s each on 16 vCPUs (AMD EPYC).", "melt and quench of the insulator on the channel with PET-MAD, 10 runs (285 atoms): 693 to 1,690 s each on 16 vCPUs (AMD EPYC, Intel Xeon).", "r²SCAN relaxation of the stack in our DFT code, 10 runs (381 atoms): 191 to 573 s each on 16 vCPUs (AMD EPYC, Intel Xeon)."]}